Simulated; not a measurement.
{"formula": "LuCr4Al8", "space_group": "I4/mmm", "property": "magnetic moments under pressure", "method": {"name": "r²SCAN, from cells of slightly less and more volume with the shape and atoms relaxed, at 0 K", "program": "dft", "known_error": "In our tests of r²SCAN on three strongly magnetic metals, the net moment's fall with pressure was within 12% of the measured one in two of them, but three times too small in YFe₂, and in 29 crystals whose d ln m/d ln V was 1 or more, another meta-GGA found no magnetic order in half, and typically differed by a factor of two in the rest."}, "notes": ["The remaining notes are on the crystal's structure and ground state.", "r²SCAN puts the magnetic metals Cr, Fe and Co too low in energy beside many of their compounds, so one that has been made can seem unstable, most of all where that element is among its competing phases.", "r²SCAN can give a metal moments that are too large, or that the real one lacks, and can choose the wrong order."], "structure": {"cell": {"a": 8.958, "c": 5.175}, "sites": [["Lu", "2a", 0, 0, 0], ["Cr", "8f", 0.25, 0.25, 0.25], ["Al", "8i", 0.3475, 0, 0], ["Al", "8j", 0.2759, 0.5, 0]], "relaxed_in": "r²SCAN", "starting_structure": "a calculated one from the Materials Project"}, "values": {"log_moment_slope_with_log_volume": 1.06, "hydrostatic_bulk_modulus_GPa": 97.5}, "ground_state": {"method": "r²SCAN", "program": "dft", "energy_above_hull_meV_per_atom": 8, "magnetic_order": "antiferromagnetic"}, "notes_on_the_results": {"notes": ["With 2% less and more volume (steps of 0.02 in ln V), and the shape and atoms relaxed, in the same magnetic order, the pressure changes by +2.03 and −1.87 GPa, which is a bulk modulus of 97.5 GPa. Each 1% of volume changes a by 0.31% and c by 0.38%.", "The integral of the spin density's size, which is 1.13 μB per atom, changes by −2.19% when squeezed and by +2.07% when stretched, so d ln m/d ln V is 1.06."]}, "run_times": {"this_property": ["r²SCAN relaxation in a fixed cell, 5 runs (26 atoms, 250 k-points, spin-polarised): from 22 s (1 step) to 39 s (3 steps) on 16 vCPUs (AMD EPYC), summing to 2.6 min."]}}